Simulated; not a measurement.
{"series": "The residual resistivity of amorphous Ru–B", "what_changes": "the share of B", "about": "These values are gathered from the members' own records, and the series may have further members that aren't given here. A pair of members is compared in the methods that have both. The methods disagree on it if two put it in opposite orders, each by more than any stated margin, and it's otherwise too close to tell if one is within that margin. Signs are counted likewise. A percentage is null where the mean size is within the margin. Agreement between methods doesn't show that they're right.", "quantities": [{"quantity": "the residual resistivity, in µΩ·cm", "methods_and_checks": ["The Kubo–Greenwood formula on plane-wave DFT in VASP, with our own extrapolation from an added scattering rate η to none, in three glasses of about 140 atoms that a learned potential quenched, with their atoms at rest after relaxations by a learned potential and then PBEsol. The cells' scatter leaves a value unsure by several per cent or more, in all the methods alike, so close members' order is unsure. We haven't tested the size of the glass's cell, or the speed of its quench. This method missed its lab check on glasses. r²SCAN (or PBEsol, for one with moments) was off by a factor of 1.5 on average, where our limit for passing is 1.35, against the measured resistivities of 14 amorphous alloys of transition metals with Si, Al or N. It was too low for 12 of them, and sevenfold too low for the richest in Si. It also put two of Ti with Si in the wrong order, among three pairs that differ only in composition. All were of two elements, only one had N, and none had Cu, Ru, Rh, Ir, B, C, O or two transition metals."], "members": [{"member": "20.0 at.% B", "r²SCAN": 103.0, "PBEsol": 101.0, "LDA": 100.0}, {"member": "35.0 at.% B", "r²SCAN": 124.0, "PBEsol": 119.0, "LDA": 118.0}], "agreement": {"margin": 10.0, "all methods": {"on_each_member's_sign": {"agree": 2, "disagree": 0}, "on_each_pair's_order": {"agree": 1, "disagree": 0}}, "PBEsol against r²SCAN": {"on_each_member's_sign": {"agree": 2, "disagree": 0}, "on_each_pair's_order": {"agree": 1, "disagree": 0}, "mean_difference": -3.5, "mean_absolute_difference_as_percent_of_the_mean_size": 3.1, "mean_absolute_difference_in_changes_between_members_as_percent_of_their_mean_size": 14.3}, "LDA against r²SCAN": {"on_each_member's_sign": {"agree": 2, "disagree": 0}, "on_each_pair's_order": {"agree": 1, "disagree": 0}, "mean_difference": -4.5, "mean_absolute_difference_as_percent_of_the_mean_size": 4.0, "mean_absolute_difference_in_changes_between_members_as_percent_of_their_mean_size": 14.3}}}]}